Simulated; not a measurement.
{"formula": "Sc2ZnGa9", "space_group": "P4/mmm", "property": "orbital make-up of the electronic states", "method": {"name": "r²SCAN, with Löwdin's projections of the states", "program": "our DFT code", "known_error": "In our tests on 61 crystals, our DFT code and VASP agreed within 0.05 eV on a centre and 1 point on a share nine times in ten, but another choice of orbitals often changes a share by 10 to 60% of itself, and typically moves a centre by 0.1 eV, or by 0.3 for an early metal's d and 0.7 for a metal's p."}, "notes": ["Our DFT code projects the states on free atoms' orbitals, made orthogonal by Löwdin's method, and our own script averages over energy, so counts and shares are approximate.", "A shell's centre is the mean energy of the middle 80% of its filled states, over all its element's atoms, and its marks are the means around their 10% and 90% points. Its count includes its share of the bonds, so a formally empty shell has one too.", "In our tests against measurement (in arXiv:1505.05245 and arXiv:2007.11150), r²SCAN put the d states of Zn and Cd 1.6 to 3.2 eV too high.", "Energies are from the Fermi level, and states are counted down to −17 eV. A shell may have gaps between its marks, so its centre is a mean and needn't be a level. Weight in a distant band can pull a mark far out, and the centre too.", "Densities of states are of both spins, and are converged to about 5%, except beside narrow peaks and in dips. Those at the Fermi level are averaged over about 0.1 eV, so beside a steep edge they take in its tail.", "The rest of the states lies in shells that aren't named, such as most elements' outer s, or in no orbital, as between the atoms. Most metals' empty p shells aren't projected on, so their neighbours' counts and shares take in part of that weight.", "The d shell of Sc is wide enough to take in part of the neighbours' states, so its weight in the filled states and at the Fermi level can be too high."], "structure": {"cell": {"a": 4.074, "c": 12.259}, "sites": [["Sc", "2g", 0, 0, 0.3346], ["Zn", "1a", 0, 0, 0], ["Ga", "1c", 0.5, 0.5, 0], ["Ga", "2e", 0, 0.5, 0.5], ["Ga", "2h", 0.5, 0.5, 0.3361], ["Ga", "4i", 0, 0.5, 0.1602]], "relaxed_in": "r²SCAN", "starting_structure": "a calculated one from the Alexandria database"}, "values": {"filled_shells": {"Sc 3d": {"electrons_per_atom": 2.1, "centre_eV": -2.33, "lower_mark_eV": -6.3, "upper_mark_eV": -0.4}, "Zn 3d": {"electrons_per_atom": 10.0, "centre_eV": -7.97, "lower_mark_eV": -8.2, "upper_mark_eV": -7.5}, "Ga 4s": {"electrons_per_atom": 1.2, "centre_eV": -6.19, "lower_mark_eV": -10.3, "upper_mark_eV": -1.6}, "Ga 4p": {"electrons_per_atom": 2.1, "centre_eV": -4.15, "lower_mark_eV": -9.1, "upper_mark_eV": -1.0}}, "states_at_the_fermi_level_per_eV_per_atom": 0.41, "mean_states_per_eV_per_atom_in_ranges_from_the_fermi_level": {"−1.5 to 0 eV": 0.34, "−0.3 to 0 eV": 0.36, "0 to 0.3 eV": 0.44, "0 to 1.5 eV": 0.45}, "shares_at_the_fermi_level_percent": {"Ga 4p": 46, "Sc 3d": 23, "Ga 4s": 21, "the rest": 10}, "states_at_the_fermi_level_per_eV_per_atom_of_its_element": {"Sc 3d": 0.56, "Zn 3d": 0.02, "Ga 4s": 0.12, "Ga 4p": 0.25}}, "ground_state": {"method": "r²SCAN", "program": "our DFT code", "energy_above_hull_meV_per_atom": 83, "magnetic_order": "none"}, "notes_on_the_results": {"notes": ["Within 1.5 eV of the Fermi level the density of states, per eV and atom and averaged over about 0.1 eV, is highest (0.54) at +1.30 eV. Within 1.5 eV of the Fermi level it is lowest (0.24) at −0.65 eV."]}, "run_times": {"this_property": ["Our DFT code, r²SCAN single point with density of states (12 atoms, 243 k-points, 1,536-point k-mesh for the density of states): 17 s on 16 vCPUs (AMD EPYC)."]}}